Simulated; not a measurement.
{"formula": "Y4NiGa", "space_group": "P2_1/m", "property": "Bader charges", "method": {"name": "r²SCAN, with Bader's analysis of the density", "program": "our DFT code", "known_error": "In our tests on over 100 crystals, our DFT code's and VASP's mean charges of an element differed by 0.01 e in the median, and by about 0.3 e at most, in perchlorates, where our DFT code's match a calculation with all the electrons."}, "notes": ["Sites are numbered by element in the order of the structure's list, and are given only where an element's atoms differ by 0.05 e or more.", "A Bader charge is not an oxidation state: in a salt it's usually smaller, and in an alloy it also counts how the atoms share the space.", "Our own script averages the atoms' charges, and gives any maximum of the density on a bond between two like atoms of a non-metal or metalloid to those atoms.", "Electrons between the atoms, as in an electride, count as an atom's unless the density has a maximum there."], "caution": "The crystal's structure or ground state is in some doubt; see the notes after the results.", "structure": {"cell": {"a": 6.176, "b": 6.823, "c": 7.847, "beta": 108.18}, "sites": [["Y", "2e", 0.0507, 0.25, 0.3945], ["Y", "2e", 0.0836, 0.25, 0.8896], ["Y", "4f", 0.4972, 0.0014, 0.2776], ["Ni", "2e", 0.7453, 0.25, 0.5667], ["Ga", "2e", 0.6912, 0.25, 0.0435]], "relaxed_in": "r²SCAN", "starting_structure": "a calculated one from the Alexandria database"}, "values": {"mean_charges_e": {"Y": 1.2, "Ni": -2.5, "Ga": -2.31}, "charges_of_unlike_sites_e": {"Y1": 1.27, "Y2": 1.37, "Y3": 1.09}, "mean_basin_volumes_Å3": {"Y": 21.4, "Ni": 33.4, "Ga": 38.2}}, "ground_state": {"method": "r²SCAN", "program": "our DFT code", "energy_above_hull_meV_per_atom": 71, "magnetic_order": "antiferromagnetic"}, "notes_on_the_results": {"notes": ["The remaining notes are on the crystal's structure and ground state.", "Only some starts reach its moments, and DFT often gives such a metal moments that the real one lacks, so this one's may not be real."]}, "run_times": {"this_property": ["Our DFT code, r²SCAN single point with Bader charges, 2 runs (12 atoms, 288 k-points, spin-polarised): 3.5 to 13 min each on 16 vCPUs (Intel Xeon)."]}}